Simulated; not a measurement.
{"material": "amorphous Si₇₁Y₂₉ oxynitride with 39% N", "nominal_atomic_percent": {"N": 23.72, "O": 37.1, "Si": 27.82, "Y": 11.36}, "how_its_cells_were_made": "The learned potential PET-MAD-S 1.6 cooled 6 melts of about 97 atoms (starting temperature 3800 to 4100 K) at 83 to 90 K/ps, with its pressure corrected to DFT's, to 45% of their starting temperature, and then to 300 K in a few ps. VASP, in r²SCAN+rVV10 without spin, then relaxed each glass's atoms and volume at 0 K. Springs kept the hot anions from pairing. So fast a quench leaves more disorder than a real glass has, and the composition may really crystallise or unmix.", "cell": "Number 3 of 6. One cell's values scatter about the glass's.", "atoms_in_the_cell": {"N": 23, "O": 36, "Si": 27, "Y": 11}, "structure": {"method": "A learned potential's quench, last relaxed in r²SCAN+rVV10 by our DFT code.", "cubic_cell_side_angstrom": 10.639, "positions_angstrom": {"N": [[5.31, 2.41, 3.37], [7.58, 0.95, 10.07], [4.46, 1.74, 8.87], [5.46, 8.48, 1.25], [1.93, 5.78, 9.2], [3.69, 4.05, 10.27], [1.26, 5.06, 5.34], [1.2, 3.07, 8.74], [6.14, 3.52, 8.71], [2.78, 6.54, 1.05], [7.14, 0.29, 2.06], [10.37, 1.02, 10.53], [2.95, 0.65, 6.94], [10.15, 1.35, 8.12], [9.65, 4.94, 4.14], [5.6, 7.13, 5.44], [0.86, 6.83, 3.06], [3.1, 2.78, 2.35], [3.38, 0.87, 4.39], [7.79, 2.94, 2.04], [7.92, 6.0, 6.42], [10.56, 7.58, 5.5], [6.83, 4.47, 4.31]], "O": [[7.28, 8.05, 9.87], [2.14, 0.5, 9.56], [10.18, 9.5, 1.45], [4.71, 5.0, 2.09], [0.52, 3.55, 1.47], [4.39, 0.17, 1.85], [0.0, 2.85, 6.11], [1.33, 8.24, 10.15], [9.64, 1.06, 2.67], [7.86, 7.05, 4.26], [10.51, 6.31, 0.34], [3.61, 9.13, 5.54], [8.99, 9.83, 8.8], [0.97, 2.77, 3.92], [7.42, 6.55, 1.4], [4.27, 9.74, 9.05], [8.53, 3.25, 7.71], [3.63, 7.11, 3.74], [5.68, 2.39, 0.61], [10.23, 4.91, 7.63], [3.35, 6.66, 6.45], [1.35, 0.96, 1.95], [5.12, 2.66, 6.28], [8.0, 5.56, 8.98], [2.3, 8.87, 2.38], [5.81, 9.45, 3.76], [6.45, 0.8, 7.26], [9.78, 7.39, 8.13], [7.49, 8.81, 6.62], [8.86, 9.94, 4.35], [3.28, 4.19, 7.53], [5.27, 6.24, 10.48], [8.58, 3.51, 10.31], [3.87, 4.35, 4.59], [7.58, 1.61, 4.39], [1.06, 10.12, 5.31]], "Si": [[6.95, 2.96, 3.49], [8.14, 5.41, 4.78], [0.18, 3.87, 4.85], [6.41, 7.33, 0.38], [2.63, 10.46, 5.51], [4.25, 3.78, 3.14], [10.22, 3.11, 7.69], [2.49, 4.24, 8.98], [7.2, 7.47, 5.8], [8.99, 6.0, 7.77], [4.96, 2.96, 9.93], [7.79, 3.92, 9.0], [0.32, 6.25, 4.51], [3.44, 0.43, 8.5], [1.42, 2.6, 2.34], [10.51, 0.45, 1.44], [2.39, 7.25, 2.61], [3.95, 1.39, 2.89], [5.79, 9.87, 2.2], [7.19, 1.75, 0.94], [9.11, 0.75, 9.39], [0.82, 1.5, 9.29], [8.29, 0.47, 3.38], [3.99, 7.58, 5.33], [5.67, 2.16, 7.72], [1.41, 6.63, 10.51], [4.05, 5.45, 0.59]], "Y": [[5.93, 6.85, 3.13], [9.27, 4.61, 1.38], [5.6, 0.59, 5.2], [0.24, 8.99, 3.58], [9.7, 9.4, 6.58], [9.56, 8.18, 10.31], [1.3, 6.44, 7.15], [2.67, 2.81, 5.9], [3.14, 9.25, 0.4], [5.11, 4.97, 6.36], [6.61, 9.87, 8.84]]}}, "density": {"method": "The volume that VASP's r²SCAN+rVV10 gave after the learned potential's quench.", "known_error": "It was 4% from the measured density (root mean square) in 45 oxide glasses and dense films.", "g_per_cm3": 3.63}, "thermal_conductivity": {"method": "Calculated by the harmonic theory of Allen and Feldman, in r²SCAN+rVV10 without spin, by our plane-wave PAW DFT code. That relaxed the cell's atoms again at its volume, to 0.003 eV/Å, and found its force constants by perturbation theory, at 500 eV and Γ. They were interpolated to 4×4×4 wavevectors, with the long-ranged forces of the Born charges. A mode's diffusivity sums its couplings to the others by the heat flux, and we gave that sum's delta function a Gaussian's standard deviation of 1.5 meV, which is four spacings of the lower half of the modes. The modes have Bose–Einstein statistics, and the structure is frozen at every temperature. Anharmonicity, the long free paths of sound waves, any electrons' heat and a film's interfaces are left out.", "known_error": "It usually reads low, and it failed its check on films. For about 55 bulk oxide glasses at room temperature, it gave a median 0.8 of the measured value, and 0.65 to 1.1 for eight in ten. About a quarter of those were measured as diffusivities, which we multiplied by our own heat capacities. For 19 oxide and nitride films the median was 0.8 too, but that range was 0.5 to 1.6, and it predicted the changes between one laboratory's films no better than assuming none. In–Zn and In–Ga–Zn oxides read 0.45 to 0.75, and no oxide of Hf or Zr could be checked. Other temperatures are nearly unchecked, and the cold values can be much lower still, as Si₃N₄'s was at 100 K.", "at_300_k_w_per_m_k": 0.844, "along_x_y_and_z_at_300_k_w_per_m_k": [0.875, 0.815, 0.841], "by_temperature_w_per_m_k": {"100 K": 0.381, "150 K": 0.55, "200 K": 0.677, "250 K": 0.772, "300 K": 0.844, "400 K": 0.941, "500 K": 1.0, "600 K": 1.04}}, "dielectric_response": {"method": "Perturbation theory in r²SCAN+rVV10 by our DFT code, on a shifted 2×2×2 mesh, with the ions' part from the harmonic modes at Γ. One soft mode can dominate that part in a cell.", "known_error": "These weren't themselves checked against measurements. In 356 oxide cells both constants were a median 2% above those of a method in VASP, whose static constant erred by about 25% against measured oxides. That one was 1.6 to 1.8 times too high for five of nine films with much La or Zr, and only 0.4 to 0.6 of the four highest measured constants, those of Nb₂O₅, SrTa₂O₆, LaLuO₃ and a bismuth borate.", "electronic_dielectric_constant": 3.51, "static_dielectric_constant": 14.9, "mean_born_charges_e": {"N": -2.34, "O": -2.03, "Si": 3.18, "Y": 3.73}}, "run_times": ["r²SCAN+rVV10 relaxation, perturbation theory with a field and Allen–Feldman sums in our DFT code (97 atoms): 370 s on 16 vCPUs (AMD EPYC)."]}